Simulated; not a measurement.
{"formula": "CaAl2O4", "space_group": "P2_1/c", "property": "point defect", "of": {"defect": "Cl on O's site", "site": ["O", "4e", 0.4886, 0.6578, 0.5612]}, "method": {"name": "HSE06 supercell at one k-point, with the atoms held where r²SCAN left them after a search in PBEsol, and corrected for its size", "program": "VASP 6.6.1, with our DFT code for the band gap and the permittivities, and pydefect 0.10.1 for the correction", "known_error": "Twenty donors' levels were 0.13 eV from measured ones on average, but the eight deeper than 0.1 eV were 0.3 off and the worst 1.2."}, "notes": ["The remaining notes are on the crystal's structure and ground state.", "The measured crystal that matches it was made under high pressure, and may be only metastable at normal pressure.", "A real form can lie above another if it is made at high pressure or temperature. DFT can also misrank two forms, as r²SCAN puts rutile above anatase, and hcp Co above bcc.", "The gap in r²SCAN is typically 20 to 30% too narrow, by our tests."], "caution": "Some of these results are doubtful; see the notes after them.", "values": {"host_band_gap_eV": 6.26, "stable_charges": [1, -1], "transition_levels": [{"charges": "+1/-1", "above_valence_band_eV": 5.34, "below_conduction_band_eV": 0.92}]}, "structure": {"cell": {"a": 7.937, "b": 8.604, "c": 10.274, "beta": 94.99}, "sites": [["Ca", "4e", 0.0008, 0.2141, 0.128], ["Ca", "4e", 0.4653, 0.2413, 0.1461], ["Al", "4e", 0.1787, 0.5559, 0.1388], ["Al", "4e", 0.2255, 0.0591, 0.3682], ["Al", "4e", 0.2934, 0.6081, 0.6162], ["Al", "4e", 0.304, 0.0976, 0.8901], ["O", "4e", 0.0212, 0.5156, 0.8301], ["O", "4e", 0.151, 0.7424, 0.0726], ["O", "4e", 0.2147, 0.0654, 0.0393], ["O", "4e", 0.23, 0.2442, 0.2921], ["O", "4e", 0.2712, 0.0777, 0.5376], ["O", "4e", 0.2844, 0.5752, 0.2974], ["O", "4e", 0.3495, 0.5665, 0.7824], ["O", "4e", 0.4886, 0.6578, 0.5612]], "relaxed_in": "r²SCAN", "starting_structure": "a measured one from the Crystallography Open Database"}, "ground_state": {"method": "r²SCAN", "program": "our DFT code", "energy_above_hull_meV_per_atom": 10, "magnetic_order": "none"}, "notes_on_the_results": {"notes": ["Charges from +1 to −1 were calculated, in a supercell of 112 atoms whose images lie 11.7 Å apart. There, at one mean-value k-point, away from Γ, VASP relaxed twelve defect structures with PBEsol, and then, with r²SCAN, the best at each charge that the defect held. A relaxation stops, often at its first step in the second functional, once it is predicted to gain under 4 meV more in the first or 8 meV in the second, and that gain is counted. One that runs out of steps may have up to 50 meV left. The size correction (after Kumagai and Oba) uses a static permittivity of 7.9 to 11.0 by axis. Of three sites it is on the one that is lowest at a charge of +1, by 0.10 and 0.20 eV in PBEsol. Its other charges were started only there, and on another site its levels may differ. Of the eight sites that O has, only three were calculated.", "VASP then ran HSE06 on three of the defect's structures and on the perfect cell, with the atoms held. Those are the states that were stable in r²SCAN or might become so, and the hybrid hasn't tested any other charge. The valence-band top is the perfect cell's highest level, moved by r²SCAN's step from its k-point to the true top, and the gap of 6.3 eV is HSE06's by our DFT code.", "As the Fermi level rises through the gap, the defect's charge goes from +1 to −1. (+1/−1) lies 5.34 eV above the valence-band top and 0.92 eV below the conduction-band bottom. It takes more than one electron at once (negative U), and there the charge 0 lies 0.75 eV higher.", "Counting from the valence-band top, the study from r²SCAN's energies, in the same gap, has (+1/−1) at 5.39 eV.", "At a charge of +1, it has 2 Al at 2.28 to 2.63 Å and 2 Ca at 2.63 to 2.99 Å, where O had 2 Al at 1.75 Å and 2 Ca at 2.31 to 3.12 Å, and lies 0.5 Å off the site, and one Al atom has moved 0.9 Å away from the defect's site. At a charge of −1, it has 5 Al at 2.44 to 3.25 Å, 6 O at 2.66 to 2.96 Å and 3 Ca at 2.71 to 3.40 Å, where O had 2 Al at 1.75 Å, 2 Ca at 2.31 to 3.12 Å and 2 O at 2.72 to 2.83 Å, and lies 2.3 Å off the site.", "At a charge of −1 it has moved so far that it is really an interstitial beside a vacancy. Only the nearest neighbours are listed, so longer bonds may be left out.", "HSE06 often makes so wide a gap too narrow, by a few tenths of an eV or, in the widest, by over 2 eV, so levels may lie further from one edge or both than is given, and one just inside the true gap may be missed.", "The remaining notes are on the crystal's structure and ground state.", "The crystal lies 10 meV per atom above another structure of this formula, one from the Materials Project in space group P2_1/m."]}, "run_times": {"this_property": ["Our DFT code, r²SCAN single point (56 atoms, 18 k-points): 10 s on 16 vCPUs (AMD EPYC).", "Our DFT code, HSE06 single point with band energies (56 atoms, 8 k-points, bands at 2 k-points): 3.9 min on 16 vCPUs (AMD EPYC).", "Our DFT code, r²SCAN single point with band energies (56 atoms, 36 k-points, bands at 4 k-points): 15 s on 16 vCPUs (AMD EPYC).", "Our DFT code, r²SCAN DFPT Γ-point phonons, permittivity and Born charges with their ground state (56 atoms, 18 k-points, further k-points of its own for the field's response): 2.3 min on 16 vCPUs (AMD EPYC).", "pydefect, finite-size charge corrections, 13 runs: 2 to 3 s each on 4 vCPUs, summing to 34 s.", "Its runs, timed or not, include those on the perfect crystal, and the semilocal search for the defect's structures."]}}